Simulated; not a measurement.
{"formula": "CoAs2", "space_group": "Pbca", "property": "band gap", "method": {"name": "HSE06, without phonons or spin–orbit coupling, but for the values that name the coupling", "program": "dft", "known_error": "In our tests on eight compounds of Cr, Fe, Co or Ni without moments, HSE06's gap was always wider than the measured one, by 0.5 to 2.3 eV, about as much as it lay above plain r²SCAN's."}, "notes": ["If this gap lies between the filled and the empty d levels of Co, HSE06 may overstate it, since in pyrite it sets such levels over 1 eV farther apart than GW does (Zhang and Jiang, 2021, Front. Chem. 9, 747972).", "The remaining notes are on the crystal's structure and ground state.", "r²SCAN puts the magnetic metals Cr, Fe and Co too low in energy beside many of their compounds, so one that has been made can seem unstable, most of all where that element is among its competing phases."], "values": {"band_gap_eV": 0.95, "gap_type": "direct", "valence_top_at": "Γ", "conduction_bottom_at": "Γ", "least_direct_gap_eV": 0.95, "band_gap_with_spin_orbit_eV": 0.94}, "measured": ["Measured on CoAs2 (P21/c): band gap 0.35 eV (thermal gap, approximate)."], "structure": {"cell": {"a": 5.855, "b": 5.884, "c": 10.613}, "sites": [["Co", "8c", 0.0032, 0.1138, 0.1138], ["As", "8c", 0.1255, 0.0082, 0.6769], ["As", "8c", 0.1414, 0.2433, 0.9242]], "relaxed_in": "r²SCAN", "starting_structure": "a guess, made by putting other elements into another crystal's structure, and relaxing or resizing it with learned potentials"}, "ground_state": {"method": "r²SCAN", "program": "dft", "energy_above_hull_meV_per_atom": 35, "band_gap_eV": 0.58, "magnetic_order": "none"}, "notes_on_the_results": {"notes": ["The gap with spin–orbit coupling is HSE06's, less the 0.01 eV that the coupling takes from the gap in r²SCAN on this structure.", "The remaining notes are on the crystal's structure and ground state.", "The crystal lies 35 meV per atom above another structure of this formula, a measured one (COD 9009908) in space group P2_1/c."]}, "run_times": {"this_property": ["HSE06 single point with band energies (24 atoms, 75 k-points, bands at 10 k-points): 48 s on 32 vCPUs (AMD EPYC).", "r²SCAN+SOC single point with band energies (24 atoms, 48 k-points, with a search for the band edges over many further k-points): 32 s on 16 vCPUs (AMD EPYC).", "Together these used 34 vCPU-minutes.", "Of these, the runs added for a study of the band edges with spin–orbit coupling (methods run: r²SCAN+SOC) used 8.5 vCPU-minutes.", "A calculation may also rest on runs that weren't added for it."]}}